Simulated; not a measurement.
{"material": "P6₃/mcm Ti₅Si₃(10-10) on Cmcm SrSn(010)", "family": "joints between two conductors", "design": {"substrate": "SrSn", "film": "Ti5Si3", "fit": 1}, "method": "One abrupt interface between two stoichiometric slabs in vacuum, at 0 K, with the film strained to the substrate. Indices are on the axes of each space group's standard setting. Each crystal was relaxed beforehand in r²SCAN+rVV10 in VASP. The learned potential PET-MAD ranked its faces and endings, and with D3 chose the arrangement, and but for magnetic metals and some other magnets set the film's thinning and inner displacements and each slab's far face, which DFT holds as they are. r²SCAN+rVV10 in our DFT code (PAW, 480 eV, dipole correction) relaxed up to 6 Å on each side of the interface, and the same atoms of each slab alone, for up to three pairs of endings. The values are those of the pair with the highest work of separation less the cost of its two cuts, which is the potential's less what the bare slabs gain in DFT.", "check_against_measurements": {"summary": "The works were compared with published values for 30 pairs. The 6 pairs of solid elements, whose values rest on estimated surface energies, were 0.27 J/m² off (root mean square), but the 24 of a metal on a carbide, nitride or boride, mostly measured as liquid drops and then raised by 28% (the median by which the solid metals' calculated surface energies exceed their liquids' measured surface tensions), were 1.3 J/m² too high on average, and their differences hardly beat predicting none (1.15 against 1.26 J/m²). The work functions of 41 faces, nearly all of elements, were 0.31 eV off, and 0.11 eV too low on average. Works between other compounds, and the distance, are unchecked. About a fifth of the library was added after this comparison: most of its magnets, ordered alloys and semimetals, every crystal of over 24 atoms, and those with Pr, Nd or a noble gas.", "properties": {"work of separation": {"bar": "missed, with an error in a change of 1.18 J/m², against a bar of 0.45 and 1.44 for predicting no change", "least_change_taken_as_resolved": "1.45 J/m²"}, "contact potential": {"bar": "missed, with an error in a change of 0.41 eV, against a bar of 0.30 and 0.82 for predicting no change", "least_change_taken_as_resolved": "0.45 eV"}}}, "warnings": ["Nothing tests how far the two crystals would react in time, or whether this interface could be grown. Other faces, endings or oxygen contents can give very different values."], "caution": "Some of these results are doubtful; see the notes after them.", "substrate": {"formula": "SrSn", "space_group": "Cmcm", "lattice_lengths_A": [5.071, 12.067, 4.5], "face": "(010)", "cells_in_the_ending": 1, "outer_planes_before_relaxing": "Sr, Sn at 0.7 Å, Sn at 2.6 Å", "on_the_relaxed_bare_face": "each element's outermost atom lies at a depth of 0.0 Å for Sr and 0.5 Å for Sn", "bare_work_function_eV": 2.13}, "film": {"formula": "Ti5Si3", "space_group": "P6_3/mcm", "lattice_lengths_A": [7.44, 7.44, 5.104], "face": "(10-10)", "cells_in_the_ending": 1, "outer_planes_before_relaxing": "Ti₂, Ti₂ at 0.5 Å, Si₂ at 0.9 Å, Si₂ at 2.3 Å", "on_the_relaxed_bare_face": "each element's outermost atom lies at a depth of 0.0 Å for Ti and 0.6 Å for Si", "note": "The lattice lengths are the unstrained crystal's, and the bare levels the strained film's.", "bare_work_function_eV": 3.65}, "fit": "3 cells of Ti₅Si₃(10-10) on 5 of SrSn(010), with [0001] along [100], in 114.1 Å² and 136 atoms; the film is strained by +0.8% and −0.6% in the plane and −0.1% along its normal", "values": {"work_of_separation_J_per_m2": 1.53, "shortest_distance_across_A": 2.65, "contact_potential_eV": 1.53}, "standard_errors": {}, "definitions": {"work_of_separation_J_per_m2": "The energy to part the interface into two relaxed slabs, with the film still strained.", "shortest_distance_across_A": "The shortest distance between an atom of the substrate and one of the film.", "contact_potential_eV": "The film's work function less the substrate's, on the bare faces that join."}, "search": ["the learned potential PET-MAD, with D3's dispersion, relaxed 30 placings of 3 pairs of endings, and has a work of separation of 1.50 J/m² for this one", "SrSn ends, before relaxing and in one cell of its face, in Sr, Sn at 0.7 Å, Sn at 2.6 Å", "Ti₅Si₃ ends, before relaxing and in one cell of its face, in Ti₂, Ti₂ at 0.5 Å, Si₂ at 0.9 Å, Si₂ at 2.3 Å"], "other_endings": ["in the same DFT with Ti₅Si₃ ending in Si₂, Ti₂ at 0.4 Å, Ti₂ at 0.9 Å, Ti₂Si₂ at 2.5 Å, which ranks 0.33 J/m² behind: contact potential +2.54 eV and work of separation 1.17 J/m², with a bare work function of 4.66 eV for Ti₅Si₃ and Si–Sr nearest across (its joined cell's furthest atom, of Sn, moved 0.55 Å)", "in the same DFT with Ti₅Si₃ ending in Ti₂Si₂, Ti₂ at 1.6 Å, Ti₂ at 2.1 Å, Si₂ at 2.5 Å, which ranks 0.44 J/m² behind: contact potential +1.83 eV and work of separation 1.09 J/m², with a bare work function of 3.96 eV for Ti₅Si₃ and Si–Sr nearest across (its joined cell's furthest atom, of Ti, moved 0.46 Å)"], "bonding": "shortest distance across 2.65 Å (Si–Sn, the film's atom first); contacts within 1.17 times their covalent radii and 0.7 Å of both atoms' shortest: Si–Sn 0.9 per nm² at 2.65 Å, Ti–Sr 12.3 per nm² at 2.77–3.71 Å, Ti–Sn 10.5 per nm² at 2.90–3.16 Å, Si–Sr 2.6 per nm² at 3.10–3.41 Å", "structure": {"cell_A": [[0.0, 5.071, 0.0], [-22.498, 0.0, 0.0], [0.0, 0.0, 35.84]], "symbols": "Sr Sn Sn Sr Sr Sn Sn Sr Sr Sn Sn Sr Sr Sn Sn Sr Sr Sn Sn Sr Sr Sn Sn Sr Sr Sn Sn Sr Sr Sn Sn Sr Sr Sn Sn Sr Sr Sn Sn Sr Ti Ti Si Si Ti Ti Ti Ti Si Si Si Si Ti Ti Ti Ti Ti Ti Si Si Ti Ti Ti Ti Si Si Si Si Ti Ti Ti Ti Ti Ti Si Si Ti Ti Ti Ti Si Si Si Si Ti Ti Ti Ti Ti Ti Si Si Ti Ti Ti Ti Si Si Si Si Ti Ti Ti Ti Ti Ti Si Si Ti Ti Ti Ti Si Si Si Si Ti Ti Ti Ti Ti Ti Si Si Ti Ti Ti Ti Si Si Si Si Ti Ti Ti Ti", "substrate_atoms": 40, "positions_from_the_learned_potential_A": [[-16.87, 2.54, 6.69], [-14.62, 0.0, 7.2], [-16.87, 0.0, 9.15], [-14.62, 2.54, 9.86], [-16.77, 5.07, 12.57], [-14.58, 2.53, 13.35], [-16.7, 2.53, 15.5], [-14.56, 5.07, 15.68], [-12.37, 2.54, 6.69], [-10.12, 0.0, 7.2], [-12.37, 0.0, 9.15], [-10.12, 2.54, 9.86], [-12.4, 0.0, 12.53], [-10.13, 2.53, 13.36], [-12.35, 2.54, 15.48], [-10.06, 0.0, 15.45], [-7.87, 2.54, 6.69], [-5.62, 0.0, 7.2], [-7.87, 0.0, 9.15], [-5.63, 2.54, 9.86], [-7.86, 0.0, 12.47], [-5.74, 2.53, 13.31], [-7.94, 2.54, 15.56], [-5.82, 5.07, 15.57], [-3.37, 2.54, 6.69], [-1.13, 0.0, 7.2], [-3.37, 0.0, 9.15], [-1.13, 2.54, 9.86], [-3.38, 5.06, 12.63], [-1.14, 2.53, 13.3], [-3.39, 2.52, 16.46], [-0.92, 5.06, 15.71], [-21.37, 2.54, 6.69], [-19.12, 0.0, 7.2], [-21.37, 0.0, 9.15], [-19.12, 2.54, 9.86], [-21.38, 5.07, 12.52], [-18.98, 2.53, 13.28], [-21.29, 2.52, 15.07], [-19.02, 5.06, 15.52], [-18.28, 2.52, 29.06], [-14.71, 5.06, 29.06], [-15.66, 2.52, 29.15], [-17.32, 5.05, 29.15], [-13.69, 2.51, 27.57], [-19.29, 5.05, 27.57], [-16.49, 3.78, 27.01], [-16.49, 1.25, 27.01], [-14.21, 5.05, 26.63], [-18.78, 2.52, 26.63], [-15.01, 2.52, 25.26], [-17.97, 5.05, 25.25], [-12.74, 3.78, 24.87], [-12.74, 1.25, 24.87], [-15.56, 5.06, 24.34], [-17.42, 2.51, 24.34], [-14.62, 2.52, 22.72], [-18.35, 5.05, 22.76], [-19.41, 2.52, 22.74], [-13.54, 5.05, 22.72], [-17.46, 2.52, 21.1], [-15.53, 5.05, 21.15], [-20.23, 3.8, 20.58], [-20.23, 1.24, 20.58], [-17.89, 5.06, 20.3], [-15.06, 2.52, 20.19], [-18.85, 2.52, 18.67], [-14.28, 5.05, 18.78], [-16.57, 3.78, 18.36], [-16.57, 1.26, 18.36], [-19.34, 5.06, 18.32], [-13.66, 2.51, 18.04], [-10.78, 2.52, 29.06], [-7.21, 5.06, 29.06], [-8.16, 2.52, 29.15], [-9.82, 5.05, 29.15], [-6.19, 2.51, 27.57], [-11.8, 5.05, 27.57], [-9.0, 3.78, 27.01], [-8.99, 1.25, 27.01], [-6.71, 5.05, 26.63], [-11.28, 2.52, 26.63], [-7.51, 2.52, 25.26], [-10.47, 5.05, 25.25], [-5.24, 3.78, 24.87], [-5.24, 1.25, 24.87], [-8.06, 5.06, 24.34], [-9.92, 2.51, 24.34], [-7.14, 2.52, 22.74], [-10.85, 5.05, 22.71], [-11.93, 2.51, 22.72], [-6.09, 5.06, 22.76], [-9.92, 2.51, 21.13], [-8.04, 5.06, 21.11], [-12.72, 3.78, 20.53], [-12.73, 1.25, 20.53], [-10.42, 5.05, 20.17], [-7.52, 2.53, 20.22], [-11.2, 2.52, 18.75], [-6.6, 5.05, 18.76], [-8.89, 3.77, 18.36], [-8.89, 1.26, 18.38], [-11.87, 5.05, 18.02], [-6.09, 2.52, 18.05], [-3.28, 2.52, 29.06], [-22.21, 5.06, 29.06], [-0.66, 2.52, 29.15], [-2.32, 5.05, 29.15], [-21.19, 2.51, 27.57], [-4.3, 5.05, 27.57], [-1.5, 3.78, 27.01], [-1.49, 1.25, 27.01], [-21.71, 5.05, 26.63], [-3.78, 2.52, 26.63], [-0.01, 2.52, 25.26], [-2.97, 5.05, 25.25], [-20.24, 3.78, 24.87], [-20.24, 1.25, 24.87], [-0.56, 5.06, 24.34], [-2.42, 2.51, 24.34], [-22.07, 2.52, 22.77], [-3.42, 5.05, 22.81], [-4.45, 2.52, 22.77], [-21.03, 5.05, 22.75], [-2.36, 2.52, 21.31], [-0.56, 5.06, 21.22], [-5.26, 3.8, 20.66], [-5.27, 1.24, 20.65], [-2.97, 5.06, 20.38], [-0.01, 2.53, 20.3], [-3.74, 2.52, 19.1], [-21.79, 5.05, 18.77], [-1.53, 3.77, 18.65], [-1.53, 1.27, 18.66], [-4.11, 5.06, 18.12], [-21.3, 2.52, 17.98]], "relaxed_positions_A": [[-16.87, 2.54, 6.69], [-14.62, 0.0, 7.2], [-16.87, 0.0, 9.15], [-14.62, 2.54, 9.86], [-16.83, 5.07, 12.6], [-14.61, 2.53, 13.32], [-16.72, 2.53, 15.5], [-14.58, 5.07, 15.7], [-12.37, 2.54, 6.69], [-10.12, 0.0, 7.2], [-12.37, 0.0, 9.15], [-10.12, 2.54, 9.86], [-12.41, -0.0, 12.53], [-10.14, 2.53, 13.36], [-12.42, 2.53, 15.38], [-10.15, -0.0, 15.44], [-7.87, 2.54, 6.69], [-5.62, 0.0, 7.2], [-7.87, 0.0, 9.15], [-5.63, 2.54, 9.86], [-7.92, -0.0, 12.48], [-5.84, 2.53, 13.26], [-8.02, 2.53, 15.69], [-5.86, 5.06, 15.56], [-3.37, 2.54, 6.69], [-1.13, 0.0, 7.2], [-3.37, 0.0, 9.15], [-1.13, 2.54, 9.86], [-3.42, 5.07, 12.64], [-1.14, 2.53, 13.28], [-3.43, 2.52, 16.49], [-0.98, 5.06, 15.73], [-21.37, 2.54, 6.69], [-19.12, 0.0, 7.2], [-21.37, 0.0, 9.15], [-19.12, 2.54, 9.86], [-21.38, 5.07, 12.56], [-19.01, 2.53, 13.31], [-21.33, 2.53, 15.1], [-19.03, 5.07, 15.66], [-18.26, 2.52, 29.12], [-14.69, 5.06, 29.12], [-15.64, 2.52, 29.21], [-17.3, 5.06, 29.22], [-13.67, 2.52, 27.64], [-19.27, 5.05, 27.64], [-16.48, 3.79, 27.08], [-16.47, 1.25, 27.07], [-14.19, 5.05, 26.69], [-18.76, 2.52, 26.69], [-14.99, 2.52, 25.32], [-17.95, 5.05, 25.32], [-12.72, 3.79, 24.93], [-12.72, 1.25, 24.93], [-15.54, 5.06, 24.41], [-17.4, 2.52, 24.41], [-14.61, 2.52, 22.77], [-18.33, 5.05, 22.82], [-19.38, 2.52, 22.77], [-13.52, 5.06, 22.78], [-17.5, 2.52, 21.02], [-15.48, 5.06, 21.18], [-20.22, 3.79, 20.6], [-20.22, 1.25, 20.6], [-17.84, 5.05, 20.37], [-15.05, 2.52, 20.24], [-18.84, 2.52, 18.43], [-14.24, 5.05, 18.77], [-16.53, 3.78, 18.38], [-16.53, 1.26, 18.39], [-19.29, 5.06, 18.43], [-13.63, 2.52, 18.07], [-10.76, 2.52, 29.12], [-7.19, 5.06, 29.12], [-8.14, 2.52, 29.21], [-9.8, 5.06, 29.22], [-6.17, 2.52, 27.64], [-11.78, 5.05, 27.64], [-8.98, 3.79, 27.08], [-8.97, 1.25, 27.07], [-6.69, 5.05, 26.69], [-11.26, 2.52, 26.69], [-7.49, 2.52, 25.32], [-10.45, 5.05, 25.32], [-5.22, 3.79, 24.93], [-5.22, 1.25, 24.93], [-8.04, 5.06, 24.41], [-9.9, 2.52, 24.41], [-7.12, 2.52, 22.78], [-10.84, 5.05, 22.77], [-11.92, 2.52, 22.78], [-6.06, 5.06, 22.81], [-9.9, 2.52, 21.21], [-8.0, 5.06, 21.13], [-12.72, 3.79, 20.59], [-12.72, 1.25, 20.59], [-10.38, 5.05, 20.26], [-7.53, 2.52, 20.25], [-11.17, 2.52, 18.84], [-6.59, 5.05, 18.75], [-8.9, 3.79, 18.39], [-8.9, 1.25, 18.4], [-11.77, 5.05, 18.12], [-6.09, 2.52, 18.09], [-3.26, 2.52, 29.12], [-22.19, 5.06, 29.12], [-0.64, 2.52, 29.21], [-2.3, 5.06, 29.22], [-21.17, 2.52, 27.64], [-4.28, 5.05, 27.64], [-1.48, 3.79, 27.08], [-1.47, 1.25, 27.07], [-21.69, 5.05, 26.69], [-3.76, 2.52, 26.69], [0.01, 2.52, 25.32], [-2.95, 5.05, 25.32], [-20.22, 3.79, 24.93], [-20.22, 1.25, 24.93], [-0.54, 5.06, 24.41], [-2.4, 2.52, 24.41], [-22.04, 2.52, 22.82], [-3.4, 5.05, 22.85], [-4.43, 2.52, 22.82], [-21.01, 5.06, 22.78], [-2.36, 2.52, 21.34], [-0.54, 5.06, 21.22], [-5.26, 3.8, 20.68], [-5.26, 1.24, 20.68], [-2.95, 5.06, 20.4], [-0.01, 2.52, 20.35], [-3.73, 2.52, 19.12], [-21.78, 5.06, 18.68], [-1.53, 3.77, 18.67], [-1.53, 1.27, 18.67], [-4.08, 5.06, 18.12], [-21.31, 2.52, 18.0]], "largest_force_eV_per_A": 0.054}, "notes_on_the_results": {"warnings": ["The joined cell has rearranged, moving an atom of Sn in SrSn by 1.3 Å, and another search could end elsewhere.", "The crystals have begun to react or mix, and the values include that. These atoms have lost at least half of their shortest bonds to their own crystal, and are bonded to the other: 1 Sn of SrSn (from Sn to Si)."]}, "run_times": ["structure search with the learned potential PET-MAD and D3 (136 atoms): 274 s on 16 vCPUs (AMD EPYC).", "r²SCAN+rVV10 relaxation of a slab in our DFT code, 6 runs (96 to 136 atoms): 105 to 675 s each on 16 vCPUs (AMD EPYC).", "r²SCAN+rVV10 single point of a slab in our DFT code, 5 runs (96 to 136 atoms): 62 to 485 s each on 16 vCPUs (AMD EPYC, Intel Xeon).", "r²SCAN+rVV10 relaxation of a slab in our DFT code (40 atoms): 194 s on 16 vCPUs (AMD EPYC).", "r²SCAN+rVV10 single point of a slab in our DFT code, 2 runs (40 to 136 atoms): 126 to 1,121 s each on 16 vCPUs (AMD EPYC)."]}